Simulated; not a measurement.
{"formula": "Ta2N3", "space_group": "Pnma", "property": "vacancy", "of": {"defect": "N vacancy", "site": ["N", "4c", 0.2802, 0.25, 0.1998], "charge": 0}, "method": {"name": "r²SCAN supercell, relaxed in a fixed cell", "program": "dft", "known_error": "In 25 pure metals the vacancy's energy was 0.3 eV from the measured one on average and up to 1.1 eV off; no alloy or metallic compound was checked, and of magnetic compounds only two oxides, whose O vacancies were 0.3 and 0.9 eV too high."}, "notes": ["It is in a supercell of 80 atoms that repeats every 10.1 Å.", "In the compound the chemical potential of N is at most its element's, and wherever it is lower, the vacancy costs less by as much.", "An element's sites are numbered in the order in which the structure lists them.", "The values leave out spin–orbit coupling."], "caution": "Some of these results are doubtful; see the notes after them.", "structure": {"cell": {"a": 8.19, "b": 2.981, "c": 8.148}, "sites": [["Ta", "4c", 0.021, 0.25, 0.1869], ["Ta", "4c", 0.1938, 0.25, 0.5051], ["N", "4c", 0.121, 0.25, 0.9515], ["N", "4c", 0.2802, 0.25, 0.1998], ["N", "4c", 0.4535, 0.25, 0.8747]], "relaxed_in": "r²SCAN", "starting_structure": "a calculated one from the Materials Cloud three-dimensional crystals database, as copied in the data set Massive Atomic Diversity"}, "values": {"formation_energy_with_its_atom_put_in_its_element_eV": 1.51, "the_same_with_no_atom_moved_eV": 2.28, "element_as": "N₂ molecules", "change_of_net_moment_muB": 0.0}, "ground_state": {"method": "r²SCAN", "program": "dft", "energy_above_hull_meV_per_atom": 55, "magnetic_order": "none"}, "notes_on_the_results": {"notes": ["Another defect let the crystal relax to a form that is 3 meV per atom lower, so the crystal may be unstable, though in a metal so small a gain may come from the sampling of k-points.", "Of the sites that DFT relaxed, the cheapest is N2.", "Relaxing moves the nearest atoms: 4 Ta by 0.07 to 0.20 Å outwards; 1 N by 0.29 Å inwards.", "The vacancy is set against the supercell relaxed without it, which lies 0.15 eV under the undistorted crystal. A learned potential (PET-OMat) gave DFT its first guesses, and found no other low minimum by pushing the atoms around this vacancy. From the undistorted crystal, DFT reached the same energy. Also relaxed: N1, 0.18 eV higher (its largest move is N's 0.19 Å); N3, 0.83 eV higher (its largest move is N's 0.12 Å). That comparison is only on the relaxation's coarser k-points."]}, "run_times": {"this_property": ["The learned potential PET-OMat, relaxations of a supercell with a vacancy (79 atoms, 3 defect positions): 27 s on 16 vCPUs (Intel Xeon).", "r²SCAN relaxation in a fixed cell, 6 runs (3×3×3 k-mesh): from 1.8 min (80 atoms, 10 steps) to 5.3 min (79 atoms, spin-polarised, 9 steps) on 16 vCPUs (AMD EPYC), summing to 17 min.", "r²SCAN single point, 15 runs: from 20 s (20 atoms, 768 k-points) to 4.3 min (79 atoms, 192 k-points) on 16 vCPUs (AMD EPYC), summing to 31 min.", "r²SCAN single point (20 atoms, 108 k-points): 11 s on 4 vCPUs (AMD EPYC).", "Together these used 13 vCPU-hours.", "Its runs, timed or not, include those on the perfect crystal, but not any shared ones behind its element's energy."]}}